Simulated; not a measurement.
{"step": "Mo(CO)4* → Mo(CO)3* + CO*", "face": "tetragonal MoSi₂(110)", "about": "Part of a network of reactions for the thermal atomic layer deposition of MoSi2 on itself. The slab was cut from the crystal at rev-vdW-DF2's lattice (a = 3.215, c = 7.867 Å), and is 6.8 Å thick, with its lowest 50% of atoms held and Mo and Si outermost. In rev-vdW-DF2 its surface energy is 8% above that of the lowest face that was tried, (112), at chemical potentials midway between those of the film's equilibria with its two neighbouring solids. In rev-vdW-DF2's tests of this slab with Cl, CO and an adatom, a finer k-mesh than the energies' moved an energy of adsorption by up to 0.005 eV (0.2%), a wider cell (where the site was the same) by 0.007 eV (0.3%), and more held layers by 0.04 eV (2.1%), where the percentages are of those energies' mean size. The film is taken to be this form of the crystal, though it may grow in another, or be amorphous.", "method": "Plane-wave PAW DFT in our DFT code. rev-vdW-DF2 made the structures and vibrations, from starts that learned potentials proposed, and r²SCAN+rVV10, optB88-vdW and RPBE are single points on those structures. optB88-vdW is close kin to rev-vdW-DF2, so their agreement shows little, and RPBE has no dispersion, so it binds large fragments too weakly. A star marks what is adsorbed. Each fragment is alone in its cell on a clean face, where a film that grows is crowded and rough. Energies are electronic, with no zero-point energy unless they say so. The slab is Mo28Si56, with its lowest 42 atoms held, in a cell of 1.25 nm² by 25 Å, with a dipole correction. Its k-mesh is 2×2 shifted for structures and 3×3 for energies, which are extrapolated from a Gaussian smearing of 0.2 eV. Each energy had a search for lower electronic states. rev-vdW-DF2's also tested for a magnet, and the other methods have spin only where it found one. Wavenumbers are with the slab held still, so by the reduced mass the stretch of a bond to one of its atoms is too low, by up to about half where that atom is much the lighter. Reactants and products are each at their lowest found, and apart, from runs that aren't among those timed here. Atoms count as bonded within 1.22 times the sum of their covalent radii plus 0.1 Å, and hollows of different stacking aren't told apart.", "search": "The learned potential PET-MAD began 18 scans and 40 guesses with the bonds half made, and refined the lowest, which it also tried at 24 other places. Another learned potential climbed from 32 copies of the lowest tops. DFT tried 2 of the lowest paths, and a lower one may exist. Moves between sites and conformers are taken to be faster than the step. One calculator jumped between all these structures, which is the likely cause of any warning on its trajectory's energy.", "known_errors": ["Against 15 barriers of small molecules on Ru, Rh, Ir and NiAl, derived from measurements (three are those of functionals that match molecular beams, one of them RPBE), the mean absolute error was 0.41 eV (46% of the mean size) in rev-vdW-DF2, 0.50 (55%) in r²SCAN+rVV10, 0.35 (39%) in optB88-vdW and 0.16 (18%) in RPBE. On average rev-vdW-DF2 put the 7 from the gas 0.56 eV (77%) too low, the 5 splittings on the surface 0.29 eV (31%) too low and the 3 recombinations 0.28 eV (22%) too high. In rev-vdW-DF2, 29 differences between them of over 0.2 eV (0.87 on average) were 58% off, and 86% had the right sign. So rev-vdW-DF2 missed our pass mark (0.2 eV and 25%, with differences under 50% off and 85% right in sign). RPBE met it. Trends between faces are barely tested. No measured case had a halogen, a precursor or a large ligand, or was on Mo or a silicide.", "In all 26 whole reactions that were checked against tabulated enthalpies (of metal halides, carbonyls and RuO₄), all four methods put the way from the gaseous precursor to the film too far uphill, by a mean 1.6 to 1.9 eV a molecule (47% to 57% of the mean size). Their spread doesn't show this error, and how it's shared among the steps is unknown.", "A random 162 steps were searched again on PET-MAD alone, about three times as hard and from another seed. In rev-vdW-DF2 its top was over 0.1 eV lower (about 14% of a typical barrier) in 24, and that much higher in 11. Only 10 of the lower ones were converged saddles that lead to the products, and those were at most 0.5 eV lower.", "As a test of the program alone, VASP made r²SCAN+rVV10 single points on the same structures for 1099 steps of smaller fragments without spin. Its barriers differed from our DFT code's by a mean 0.004 eV (0.6% of their mean size), and by at most 0.03."], "outcome": "The top is a saddle that was converged on DFT's forces, with a negative curvature along its mode. DFT relaxations from its two sides gave the structures before and after it. Those could stop at 0.05 eV/Å, so either may be a shelf and no true minimum.", "top_above_the_reactants_eV": {"rev-vdW-DF2": 0.22, "r²SCAN+rVV10": 0.23, "optB88-vdW": 0.21, "RPBE": -0.11, "range": "0.34 eV, 177% of their mean size (0.02 eV without RPBE)"}, "reaction_energy_eV": {"rev-vdW-DF2": -0.03, "r²SCAN+rVV10": 0.01, "optB88-vdW": -0.07, "RPBE": -0.52, "range": "0.53 eV, 337% of their mean size (0.08 eV without RPBE)", "signs": "too near zero to tell"}, "rates": {"about": "By transition-state theory, at kT/h over the highest in free energy of the top and the two sides, with no tunnelling, diffusion or count of equivalent paths. Where two fragments meet, a constant is per site, and is to be multiplied by both coverages. The adsorbate's atoms vibrate harmonically on a rigid slab, with imaginary modes and those under 50 cm⁻¹ raised to that, which understates the entropy of what is loosely bound.", "°C": [200, 300, 400], "forward": {"rev-vdW-DF2_zero_point_change_to_the_top_eV": -0.02, "rev-vdW-DF2_prefactor_over_the_top_at_300_°C_per_s": "3.8e+13", "log10_rate_constant_per_s": {"rev-vdW-DF2": [11.4, 11.8, 12.1], "r²SCAN+rVV10": [11.2, 11.7, 12.0], "optB88-vdW": [11.5, 11.9, 12.2], "RPBE": [13.0, 13.1, 13.1], "range": [1.8, 1.4, 1.1], "range_without_RPBE": [0.3, 0.2, 0.2]}}, "backward": {"rev-vdW-DF2_zero_point_change_to_the_top_eV": -0.01, "rev-vdW-DF2_prefactor_over_the_top_at_300_°C_per_s": "1.3e+12", "log10_rate_constant_per_s": {"rev-vdW-DF2": [9.5, 10.0, 10.3], "r²SCAN+rVV10": [9.8, 10.2, 10.5], "optB88-vdW": [9.3, 9.8, 10.1], "RPBE": [5.9, 6.9, 7.7], "range": [3.9, 3.3, 2.8], "range_without_RPBE": [0.5, 0.4, 0.4]}}}, "in_rev-vdW-DF2": {"apart": {"Mo(CO)4*": "Mo to 2 Mo and 2 Si; C to 1 Mo (×3); C to 1 Si; O to 1 Mo (×2)", "Mo(CO)3*": "Mo to 2 Mo and 2 Si; C to 1 Mo; C to 1 Si; O to 1 Mo", "CO*": "C to 1 Mo"}, "along_the_path": {"before": {"eV_against_the_top_on_the_structures_mesh": -0.11, "parting_Mo1–O3_Å": 2.36, "bonded": "Mo to 2 Mo and 2 Si; C to 1 Mo (×2); C to 1 Si; O to 1 Mo"}, "top": {"eV_against_the_top_on_the_structures_mesh": 0.0, "parting_Mo1–O3_Å": 3.09, "bonded": "Mo to 2 Mo and 2 Si; C to 1 Mo (×2); C to 1 Si; O to 1 Mo"}, "after": {"eV_against_the_top_on_the_structures_mesh": -0.1, "parting_Mo1–O3_Å": 4.33, "bonded": "Mo to 2 Mo and 2 Si; C to 1 Mo (×2); C to 1 Si; O to 1 Mo"}}, "at_the_top": {"bonds_to_the_slab_Å": {"Mo1–Si(s)": [2.43, 2.6], "Mo1–Mo(s)": [3.02, 3.09], "C2–Mo(s)": [2.0], "C6–Si(s)": [2.33], "O7–Mo(s)": [2.38], "C8–Mo(s)": [2.01]}, "own_bonds_Å": {"C2–O3": 1.17, "Mo1–C4": 2.0, "C4–O5": 1.16, "Mo1–C6": 1.9, "C6–O7": 1.21, "Mo1–C8": 2.25, "Mo1–O9": 2.52, "C8–O9": 1.2}, "bader_charge_e": -1.22, "bader_charges_e": {"Mo1": 0.92, "C2": 0.68, "O3": -1.14, "C4": 0.73, "O5": -1.12, "C6": 0.51, "O7": -1.15, "C8": 0.46, "O9": -1.1}, "work_function_eV": {"clean": 4.45, "with_it": 5.24}, "d_band_centre_of_the_bonded_atoms_when_clean_eV": -0.11, "largest_move_of_a_slab_atom_Å": 0.14, "wavenumbers_cm-1": "69i 44 53 72 83 98 115 121 138 194 217 362 370 389 397 406 423 438 446 457 476 496 560 1614 1696 1832 1919", "structure_Å": "Mo1 0.00 0.00 2.02; C2 -2.35 -2.56 1.83; O3 -2.05 -2.14 2.89; C4 1.23 -1.19 3.06; O5 1.98 -1.85 3.65; C6 1.36 1.31 2.14; O7 2.17 2.22 2.21; C8 -1.87 1.25 2.02; O9 -1.87 1.19 3.22; Si(s) -0.93 -1.22 -0.08; Si(s) 0.78 0.95 -0.09; Mo(s) -1.83 1.32 0.01; Mo(s) 1.61 -1.64 -0.05; Mo(s) -2.66 -3.11 -0.07; Mo(s) 2.49 2.84 -0.07"}}, "notes": ["In RPBE the top lies below the reactants or the products, so the barrier is only the rise to the higher of those."], "notes_on_the_results": {"doubts": ["Mo(CO)4* has a ligand that touches its Mo only by another atom than the usual C, which is 3.11 Å away."]}, "run_times": ["a search for a fragment's poses with the learned potential PET-MAD (93 atoms): 1,317 s on 16 vCPUs (Intel Xeon).", "a search for a step's saddles with the learned potential PET-MAD (93 atoms): 2,683 s on 16 vCPUs (AMD EPYC).", "rev-vdW-DF2 search for a saddle and its ends in our DFT code, with the learned potential PET-MAD choosing the steps (93 atoms): 1,383 s on 16 vCPUs (AMD EPYC).", "rev-vdW-DF2 relaxation of a slab in our DFT code (84 atoms): 23 s on 16 vCPUs (AMD EPYC).", "rev-vdW-DF2 single point on a slab in our DFT code, with a search for lower electronic states, 3 runs (84 to 93 atoms): 23 to 313 s each on 16 vCPUs (AMD EPYC).", "r²SCAN+rVV10 single point on a slab in our DFT code, with a search for lower electronic states, 2 runs (84 to 93 atoms): 89 to 169 s each on 16 vCPUs (AMD EPYC).", "optB88-vdW single point on a slab in our DFT code, with a search for lower electronic states, 2 runs (84 to 93 atoms): 34 to 57 s each on 16 vCPUs (AMD EPYC, Intel Xeon).", "RPBE single point on a slab in our DFT code, with a search for lower electronic states, 2 runs (84 to 93 atoms): 37 to 69 s each on 16 vCPUs (AMD EPYC, Intel Xeon).", "searches for saddles and their ends with a learned potential, and not DFT (93 atoms): 38 s on one shared H100.", "rev-vdW-DF2 force constants of an adsorbate by finite differences in our DFT code, 2 runs (93 atoms): 401 to 2,267 s each on 16 vCPUs (AMD EPYC, Intel Xeon)."]}